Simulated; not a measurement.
{"material": "Ir on AlP(110)", "family": "semiconductors under one contact", "design": {"semiconductor": "AlP", "face": "(110)", "contact": "Ir"}, "name": "Ir on AlP(110)", "semiconductor": "AlP", "semiconductor_face": "(110)", "contact": "Ir", "contact_structure": "fcc", "contact_space_group": "Fm-3m", "spin": "none, so any magnetic order is left out", "terminating_element": null, "segregated_element": null, "method": "Periodic cells of alternating semiconductor and contact, each with two interfaces and its own orientation of the contact, which takes the strain. The learned potential PET-MAD chose each cell's endings and arrangement. Our DFT code then relaxed all but the semiconductor's middle in r²SCAN (PAW, 480 eV). A barrier joins r²SCAN's Fermi level to the bulk's HSE06 band edges through the electrostatic potential in that middle, with spin–orbit coupling in the valence edge. It and the interface energy are means of the cell's two interfaces. The interface energy is against the bulk semiconductor and the strained contact, whose strain energy is the learned potential's, at the chemical potentials given, and against the pure element for any added atoms. A relaxation has settled once its forces are under 0.12 eV/Å and the next step promises under 0.03 eV, or once they are under 0.35 eV/Å and two steps have gained under 0.03 eV.", "check_against_measurements": {"summary": "The calculated electron barriers were compared with 84 published values, for cleanly laid metals and a few silicides on 16 semiconductors, and their difference between two semiconductors under one contact was 0.42 eV off (root mean square), or 0.38 eV without two partly finished cases. Diamond, SiC, GaN and ZnO were then set aside, as their barriers had been 0.6 to 1.2 eV off in separate checks of changing the contact, and on the other eleven it was 0.30 eV off, against 0.58 eV for predicting none, with barriers that were 0.16 eV too low on average, and nearly 0.4 eV on ZnS, ZnTe and CdTe. The difference between two contacts on one III–V crystal was worse than predicting none, and so was that between two nitrides or other such compounds on Si or Ge. On Ge, counting a later comparison, six of the seven contacts that were calculated under 0.35 eV measure 0.49 to 0.60. The ordered alloys, InAs, GaSb, AlSb, AlP, BP, BAs, BeTe, CdSe, the polar faces of CdS, compound contacts on any of these but Si and Ge, hole barriers, interface energies and the effect of changing the face are unchecked.", "properties": {"electron barrier": {"bar": "missed, with an error in a change of 0.42 eV, against a bar of 0.40 and 1.50 for predicting no change, once two partly finished cases are counted", "least_change_taken_as_resolved": "0.45 eV"}}, "failed": {"a barrier's change between two contacts on one III–V crystal": "an error in a change of 0.22 eV, against a bar of 0.40 and 0.17 for predicting no change", "a barrier's change between two nitrides or other such compounds on Si or Ge": "an error in a change of 0.36 eV, against a bar of 0.40 and 0.26 for predicting no change"}}, "notes": ["every interface is clean and at 0 K; the search lets the outer 3 to 4 Å of each crystal mix, which for a reactive metal can take up most or all of the contact, as that may be only 11 Å thick", "the search is short and can miss the lowest arrangement, and the barriers have no image lowering or band bending", "the k-mesh is shifted to leave out the zone's centre, so states at a band's very edge aren't sampled; a negative barrier means that the Fermi level lies in the band, and its size is rough", "VASP supplied the band edges' small steps from the k-mesh to the true extrema, and the spin–orbit shift"], "caution": "Some of these results are doubtful; see the notes after them.", "electron_barrier_eV": 0.48, "hole_barrier_eV": 1.78, "hse06_band_gap_eV": 2.26, "interface_energy_J_per_m2": -0.0, "values_are": "means over the cells", "cells_without_a_result": 0, "barrier_standard_error_eV": 0.14, "barrier_standard_error_is": "from the 0.14 eV by which such a contact's cells usually scatter", "chemical_potentials_against_the_elements_eV": {"Al": -0.75, "P": -0.75, "Ir": 0.0}, "cells": [{"contact_face": "(110)", "contact_strains_percent": [0.6, 0.6], "area_angstrom2": 42.3, "formula": "Al27Ir37P26", "electron_barrier_eV": 0.48, "hole_barrier_eV": 1.78, "interface_energy_J_per_m2": -0.0, "rough_electron_barriers_at_the_semiconductors_upper_and_lower_faces_from_the_field_in_its_middle_eV": [0.37, 0.6], "k_mesh": [4, 4, 1], "largest_force_eV_per_angstrom": 0.042, "relaxation_settled": true, "thickest_mixed_layer_angstrom": 1.7, "contact_atoms": 37, "contact_atoms_over_3.6_angstrom_from_the_semiconductors": 17, "structure_from_the_learned_potential": {"lattice_angstrom": [[3.869, 5.472, 0.0], [-3.869, 5.472, 0.0], [-0.03, -4.506, 37.085]], "species": ["Ir", "Ir", "Ir", "Ir", "Al", "Ir", "Ir", "Ir", "Al", "Al", "Ir", "Ir", "P", "P", "Al", "Al", "P", "P", "Al", "Al", "P", "P", "Al", "P", "Al", "P", "Al", "P", "Al", "P", "Al", "P", "Al", "P", "Al", "P", "Al", "P", "Al", "P", "Al", "P", "Al", "P", "Al", "P", "Al", "P", "Al", "P", "P", "P", "Al", "Al", "Al", "Al", "P", "P", "Ir", "Ir", "P", "P", "Ir", "Ir", "Al", "Al", "Ir", "Ir", "Ir", "Ir", "Ir", "Ir", "Ir", "Ir", "Ir", "Ir", "Ir", "Ir", "Ir", "Ir", "Ir", "Ir", "Ir", "Ir", "Ir", "Ir", "Ir", "Ir", "Ir", "Ir"], "cartesian_positions_angstrom": [[0.008, 6.529, -14.938], [0.03, 1.058, -14.937], [0.02, 3.761, -14.898], [0.023, 9.23, -14.901], [1.959, 5.033, -13.685], [-1.913, 5.048, -13.592], [-1.916, 7.814, -13.392], [1.956, 7.708, -13.329], [0.078, 0.953, -12.434], [-0.036, 6.429, -12.435], [0.019, 9.396, -11.952], [0.015, 3.925, -11.951], [-1.917, 2.985, -11.158], [1.951, 2.948, -11.152], [-0.008, 10.772, -9.862], [0.026, 5.297, -9.86], [-1.922, 6.796, -9.62], [1.943, 6.828, -9.61], [-1.93, 8.205, -7.705], [1.94, 8.214, -7.695], [0.009, 4.113, -7.774], [0.004, 9.584, -7.777], [-3.868, 5.464, -5.815], [-1.932, 6.828, -5.794], [0.004, 5.465, -5.814], [1.939, 6.831, -5.79], [1.935, 2.736, -3.869], [0.0, 9.576, -3.869], [1.935, 8.208, -3.869], [0.0, 4.104, -3.869], [-3.869, 5.472, -1.935], [-1.935, 6.84, -1.935], [0.0, 5.472, -1.935], [1.935, 6.84, -1.935], [1.935, 2.736, 0.0], [0.0, 9.576, 0.0], [-1.935, 2.736, 0.0], [0.0, 4.104, 0.0], [-3.869, 5.472, 1.935], [-1.935, 6.84, 1.935], [0.0, 5.472, 1.935], [1.935, 6.84, 1.935], [-1.935, 8.208, 3.869], [0.0, 9.576, 3.869], [-1.935, 2.736, 3.869], [0.0, 4.104, 3.869], [-3.873, 5.484, 5.779], [-1.938, 6.845, 5.828], [-0.004, 5.484, 5.779], [1.932, 6.845, 5.828], [-0.006, 9.553, 7.694], [-0.006, 4.082, 7.694], [1.928, 8.192, 7.786], [-1.942, 8.192, 7.786], [-0.006, 5.368, 9.634], [-0.005, 10.84, 9.634], [1.927, 6.9, 9.807], [-1.942, 6.901, 9.807], [-0.008, 7.224, 11.319], [-0.008, 1.752, 11.319], [-0.008, 9.507, 11.563], [-0.008, 4.035, 11.563], [-1.943, 3.336, 12.616], [1.926, 3.339, 12.616], [-1.94, 6.126, 12.802], [1.929, 6.126, 12.813], [-0.007, 10.193, 13.945], [-0.011, 4.722, 13.945], [-0.009, 7.45, 14.088], [-0.006, 1.978, 14.088], [-1.944, 6.058, 15.413], [1.925, 6.057, 15.407], [1.925, 3.341, 15.421], [-1.944, 3.333, 15.42], [-0.012, 10.18, 16.738], [-0.013, 1.976, 16.744], [-0.006, 4.708, 16.738], [-0.006, 7.448, 16.745], [1.925, 6.089, 18.136], [-1.944, 3.342, 18.101], [-1.944, 6.084, 18.087], [1.925, 3.354, 18.1], [-0.023, 7.441, 19.456], [-0.001, 10.171, 19.466], [0.001, 1.968, 19.456], [-0.02, 4.698, 19.465], [1.924, 3.319, 20.822], [1.923, 6.079, 20.831], [-1.945, 3.371, 20.832], [-1.946, 6.077, 20.809]]}, "structure_relaxed_in_r2scan": {"lattice_angstrom": [[3.869, 5.472, 0.0], [-3.869, 5.472, 0.0], [-0.022, -4.519, 37.024]], "species": ["Ir", "Ir", "Ir", "Ir", "Al", "Ir", "Ir", "Ir", "Al", "Al", "Ir", "Ir", "P", "P", "Al", "Al", "P", "P", "Al", "Al", "P", "P", "Al", "P", "Al", "P", "Al", "P", "Al", "P", "Al", "P", "Al", "P", "Al", "P", "Al", "P", "Al", "P", "Al", "P", "Al", "P", "Al", "P", "Al", "P", "Al", "P", "P", "P", "Al", "Al", "Al", "Al", "P", "P", "Ir", "Ir", "P", "P", "Ir", "Ir", "Al", "Al", "Ir", "Ir", "Ir", "Ir", "Ir", "Ir", "Ir", "Ir", "Ir", "Ir", "Ir", "Ir", "Ir", "Ir", "Ir", "Ir", "Ir", "Ir", "Ir", "Ir", "Ir", "Ir", "Ir", "Ir"], "cartesian_positions_angstrom": [[-0.003, 6.518, -14.927], [0.034, 1.047, -14.927], [0.013, 3.767, -14.913], [0.018, 9.239, -14.914], [1.95, 5.036, -13.667], [-1.919, 5.056, -13.593], [-1.919, 7.828, -13.414], [1.95, 7.696, -13.337], [0.082, 0.944, -12.443], [-0.051, 6.416, -12.443], [0.037, 9.38, -11.952], [-0.009, 3.908, -11.952], [-1.921, 2.91, -11.164], [1.949, 2.948, -11.204], [0.0, 10.764, -9.864], [0.021, 5.292, -9.864], [-1.924, 6.799, -9.647], [1.946, 6.798, -9.584], [-1.928, 8.196, -7.721], [1.942, 8.209, -7.693], [0.01, 4.112, -7.776], [0.004, 9.584, -7.776], [-3.868, 5.465, -5.824], [-1.931, 6.83, -5.793], [0.006, 5.464, -5.824], [1.938, 6.833, -5.782], [1.935, 2.736, -3.869], [0.0, 9.576, -3.869], [1.935, 8.208, -3.869], [0.0, 4.104, -3.869], [-3.869, 5.472, -1.935], [-1.935, 6.84, -1.935], [0.0, 5.472, -1.935], [1.935, 6.84, -1.935], [1.935, 2.736, 0.0], [0.0, 9.576, 0.0], [-1.935, 2.736, 0.0], [0.0, 4.104, 0.0], [-3.869, 5.472, 1.935], [-1.935, 6.84, 1.935], [0.0, 5.472, 1.935], [1.935, 6.84, 1.935], [-1.935, 8.208, 3.869], [0.0, 9.576, 3.869], [-1.935, 2.736, 3.869], [0.0, 4.104, 3.869], [-3.871, 5.48, 5.792], [-1.936, 6.847, 5.827], [-0.002, 5.48, 5.792], [1.933, 6.846, 5.828], [-0.003, 9.551, 7.706], [-0.005, 4.079, 7.706], [1.931, 8.181, 7.803], [-1.938, 8.185, 7.8], [-0.008, 5.355, 9.651], [-0.003, 10.827, 9.651], [1.929, 6.897, 9.82], [-1.94, 6.903, 9.814], [-0.007, 7.267, 11.249], [-0.005, 1.795, 11.249], [-0.005, 9.56, 11.609], [-0.008, 4.088, 11.609], [-1.941, 3.298, 12.618], [1.928, 3.309, 12.613], [-1.941, 6.158, 12.79], [1.928, 6.156, 12.819], [-0.004, 10.215, 13.911], [-0.008, 4.743, 13.911], [-0.006, 7.454, 14.061], [-0.007, 1.983, 14.061], [-1.941, 6.055, 15.37], [1.928, 6.055, 15.374], [1.928, 3.341, 15.41], [-1.941, 3.339, 15.407], [-0.01, 10.178, 16.713], [-0.004, 1.975, 16.719], [-0.003, 4.706, 16.713], [-0.01, 7.447, 16.719], [1.928, 6.082, 18.104], [-1.941, 3.339, 18.064], [-1.941, 6.074, 18.039], [1.928, 3.352, 18.07], [-0.022, 7.441, 19.41], [-0.001, 10.164, 19.426], [0.008, 1.969, 19.41], [-0.012, 4.693, 19.425], [1.928, 3.308, 20.783], [1.928, 6.064, 20.772], [-1.941, 3.37, 20.784], [-1.941, 6.075, 20.759]]}}], "notes_on_the_results": {"notes": ["the chemical potentials given are in the middle of the range that the two crystals allow; the search could add or remove atoms at those, as if from a reservoir, and the interface energy includes what that gained; had the two crystals been their only source, with pure elements left over, the same cells would give about 0.1 J/m², or less if those elements reacted in turn", "in its cell the two crystals have mixed, so the interface isn't abrupt: the barrier there is that of the mixed layer found, and not of the contact's own crystal and face, and the interface energy includes the heat of that reaction, as far as this thin cell and short search let it go"]}, "run_times": ["structure search with the learned potential PET-MAD, 6 runs (90 to 188 atoms): 526 to 925 s each on 16 vCPUs (AMD EPYC, Intel Xeon).", "r²SCAN relaxation in our DFT code (90 atoms): 81 s on 16 vCPUs (AMD EPYC).", "r²SCAN single point in our DFT code (90 atoms): 200 s on 16 vCPUs (Intel Xeon)."]}